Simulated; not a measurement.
{"formula": "Nb13Au3", "space_group": "Amm2", "property": "plasma frequency and Fermi velocity", "method": {"name": "r²SCAN", "program": "The DFT code and BoltzTraP2 26.3.1", "known_error": "In our tests on 28 metals, its plasma frequencies missed the measured ones by 13% in the median and were mostly too high, most of all in the magnets Fe and FeSn, at 1.7 and 2.6 times the measured."}, "notes": ["BoltzTraP2 interpolated the bands from 838 irreducible k-points. The sums over the Fermi surface are at 300 K, without spin–orbit coupling. The plasma frequency is Drude's, unscreened. All electrons are taken to have one mean free path λ, which isn't calculated. Correlations that make electrons heavier are left out."], "values": {"plasma_frequency_eV": 3.72, "rms_fermi_velocity_1e5_m_per_s": 3.61, "resistivity_times_mean_free_path_1e-16_ohm_m2": 13.7, "lowest_plasma_frequency_eV": 3.54, "highest_plasma_frequency_eV": 3.84, "resistivity_times_mean_free_path_along_best_axis_1e-16_ohm_m2": 12.8, "resistivity_times_mean_free_path_along_worst_axis_1e-16_ohm_m2": 15.1}, "structure": {"cell": {"a": 6.708, "b": 9.273, "c": 9.191}, "sites": [["Nb", "2a", 0, 0, 0], ["Nb", "2a", 0, 0, 0.4986], ["Nb", "2b", 0.5, 0, 0.015], ["Nb", "4c", 0.2486, 0, 0.2523], ["Nb", "4d", 0, 0.2393, 0.2499], ["Nb", "4e", 0.5, 0.2482, 0.7493], ["Nb", "8f", 0.2466, 0.2474, 0.0047], ["Au", "2b", 0.5, 0, 0.4964], ["Au", "4c", 0.2442, 0, 0.7563]], "relaxed_in": "r²SCAN", "starting_structure": "a calculated one from the Alexandria database"}, "ground_state": {"method": "r²SCAN", "program": "dft", "energy_above_hull_meV_per_atom": 37, "magnetic_order": "none"}, "notes_on_the_results": {"notes": ["The plasma frequency is 3.84 eV along c, 3.75 along b and 3.54 along a, with a root mean square of 3.72. On their own k-mesh, these sums have 0.72 states per eV and atom at the Fermi level.", "The resistivity times λ is 12.8 × 10⁻¹⁶ Ω m² along c, 13.4 along b and 15.1 along a, with a harmonic mean of 13.7.", "The remaining notes are on the crystal's structure and ground state.", "The crystal lies 37 meV per atom above another structure of this formula, one built by analogy with a form of Nb₁₂IrAu₃, in space group Pmmm."]}, "run_times": {"this_property": ["r²SCAN single point with band energies, 7 runs (16 atoms, 144 k-points): from 21 s (bands at 54 k-points) to 84 s (bands at 838 k-points) on 16 vCPUs (AMD EPYC), summing to 7.0 min.", "BoltzTraP2, band interpolation and Boltzmann transport, 4 runs (16 atoms, 14 bands): from 3 s (54 irreducible k-points) to 6 s (838 irreducible k-points) on 4 vCPUs, summing to 17 s.", "Together these used 1.9 vCPU-hours."]}}